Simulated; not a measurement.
{"formula": "In2Bi", "space_group": "I4/mmm", "property": "plasma frequency and Fermi velocity", "method": {"name": "r²SCAN+rVV10", "program": "The DFT code and BoltzTraP2 26.3.1", "known_error": "In our tests on 28 metals, its plasma frequencies missed the measured ones by 13% in the median and were mostly too high, most of all in the magnets Fe and FeSn, at 1.7 and 2.6 times the measured."}, "notes": ["BoltzTraP2 interpolated the bands from 264 irreducible k-points. The sums over the Fermi surface are at 300 K, without spin–orbit coupling. The plasma frequency is Drude's, unscreened. All electrons are taken to have one mean free path λ, which isn't calculated. Correlations that make electrons heavier are left out."], "caution": "The crystal's structure or ground state is in some doubt; see the notes after the results.", "structure": {"cell": {"a": 4.123, "c": 9.899}, "sites": [["In", "4e", 0, 0, 0.3353], ["Bi", "2a", 0, 0, 0]], "relaxed_in": "r²SCAN+rVV10", "starting_structure": "a calculated one from the Alexandria database"}, "values": {"plasma_frequency_eV": 8.65, "rms_fermi_velocity_1e5_m_per_s": 12.7, "resistivity_times_mean_free_path_1e-16_ohm_m2": 8.68, "lowest_plasma_frequency_eV": 8.25, "highest_plasma_frequency_eV": 9.4, "resistivity_times_mean_free_path_along_best_axis_1e-16_ohm_m2": 7.54, "resistivity_times_mean_free_path_along_worst_axis_1e-16_ohm_m2": 9.4}, "ground_state": {"method": "r²SCAN+rVV10", "program": "dft", "energy_above_hull_meV_per_atom": 85, "magnetic_order": "none"}, "notes_on_the_results": {"notes": ["The plasma frequency is 8.25 eV in the ab plane and 9.40 along c, with a root mean square of 8.65. On their own k-mesh, these sums have 0.49 states per eV and atom at the Fermi level.", "The resistivity times λ is 9.40 × 10⁻¹⁶ Ω m² in the ab plane and 7.54 along c, with a harmonic mean of 8.68.", "The remaining notes are on the crystal's structure and ground state.", "Another structure of this formula, one from the Materials Project in space group P6_3/mmc, lies 36 meV per atom below the crystal."]}, "run_times": {"this_property": ["r²SCAN+rVV10 single point with band energies, 3 runs (3 atoms, 512 k-points): from 10 s (bands at 264 k-points) to 20 s (bands at 320 k-points) on 4 vCPUs (Intel Xeon), summing to 41 s.", "BoltzTraP2, band interpolation and Boltzmann transport, 2 runs (3 atoms, 5 bands): 9 s (264 irreducible k-points) and 10 s (89 irreducible k-points) on 4 vCPUs (Intel Xeon).", "Together these used 4.0 vCPU-minutes."]}}